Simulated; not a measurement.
{"formula": "FrNb(PO4)2", "space_group": "C2/m", "property": "refractive index and optical absorption", "method": {"name": "r²SCAN by independent particles, moved to HSE06's gap, without excitons, local fields, phonons or spin–orbit coupling", "program": "dft", "known_error": "In our tests on 54 crystals with direct gaps over 1.2 eV, it missed the refractive index measured below the gap by 3% on average, while Abbe numbers were about a quarter too high, and absorption near the edge was often only half the measured."}, "notes": ["The onsets share the error of HSE06's gap. In our tests on 35 oxides of early transition metals to which it gave over 4 eV, HSE06's gap was always wider than the measured one, mostly an edge of absorption, by 1.0 eV on average.", "Coordinates of k are in the reciprocal axes of the conventional cell.", "The remaining notes are on the crystal's structure and ground state.", "Nearly all the compounds of Fr from which the hull is built are copies of like elements' compounds, so a missing competing phase is likelier than usual.", "In a wide-gap oxide of Ti, V, Nb, Ta, Mo or W, the gap in r²SCAN is typically 0 to 15% below the measured edge of absorption, by our tests."], "structure": {"cell": {"a": 8.768, "b": 5.263, "c": 9.067, "beta": 93.38}, "sites": [["Fr", "2a", 0, 0, 0], ["Nb", "2c", 0, 0, 0.5], ["P", "4i", 0.356, 0, 0.688], ["O", "4i", 0.2101, 0, 0.5809], ["O", "4i", 0.3227, 0, 0.846], ["O", "8j", 0.0498, 0.2641, 0.3558]], "relaxed_in": "r²SCAN", "starting_structure": "a guess, made by putting other elements into another crystal's structure, with its cell estimated from like compounds, by learned potentials and a fit to DFT's volumes"}, "values": {"refractive_index_at_long_wavelengths": 1.73, "electronic_permittivity": 3.0, "refractive_index_at_589_nm": 1.77, "refractive_index_at_589_nm_by_polarisation": {"at 25° from c": 1.76, "along b": 1.77, "at 28° from a": 1.8}, "birefringence_at_long_wavelengths": 0.031, "birefringence_at_589_nm": 0.04, "abbe_number": 25, "onset_of_direct_absorption_at_1_per_μm_eV": 4.42, "onset_above_band_gap_eV": 0.2, "onset_of_direct_absorption_at_10_per_μm_eV": 4.59, "direct_absorption_at_589_nm_per_μm": 0, "efficiency_of_an_ideal_solar_cell_0.5_μm_thick_by_direct_absorption_percent": 0.0}, "ground_state": {"method": "r²SCAN", "program": "dft", "energy_above_hull_meV_per_atom": 0, "magnetic_order": "none"}, "notes_on_the_results": {"notes": ["Every transition is moved up by 1.08 eV, which makes the least direct gap 4.34 eV, as in HSE06. The band gap in HSE06 is 4.22 eV, and without phonons nothing is absorbed between the two.", "The transition across r²SCAN's least direct gap, at the zone-boundary point k = (0, 0, 0.5), is forbidden or nearly so: its Kane energy 2|p|²/m is under 0.01 eV. The first transition at that point whose mean Kane energy is 1 eV or more lies 0.34 eV higher.", "The polarisations' onsets lie close together: their spread, from where one reaches 1 per μm to where all do, is 0.06 eV.", "Up to 11 eV, the mean ε₂, smoothed by 0.1 eV, has peaks of 3.2 at 5.3 eV, 2.0 at 6.3 eV, 1.0 at 8.0 eV and 2.2 at 10.6 eV."]}, "run_times": {"this_property": ["HSE06 single point with band energies (12 atoms, 30 k-points, bands at 4 k-points): 27 s on 16 vCPUs (Intel Xeon).", "r²SCAN single point with independent-particle optics, 2 runs (12 atoms, 96 k-points): 30 s (1 k-point for the optics, 26 empty bands) and 7.6 min (48 empty bands, k·p interpolation between the k-points) on 4 vCPUs (Intel Xeon).", "Together these used 40 vCPU-minutes."]}}